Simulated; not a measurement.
{"formula": "C16H20BrN", "space_group": "P2_1", "property": "refractive index and optical absorption", "method": {"name": "r²SCAN+rVV10 by independent particles, moved to HSE06's gap, without excitons, local fields, phonons or spin–orbit coupling", "program": "dft", "known_error": "In our tests on three crystals of molecules or rare-gas atoms the refractive index was 6 to 9% too high, partly because their relaxed cells are denser than the measured ones."}, "notes": ["Local fields, which are strong in a molecule or a molecular ion, would lower the index most along its bonds, and can halve the birefringence.", "The onsets rest on HSE06's gap, which is too narrow in such crystals, and leave out excitons, which lower a real edge and so take back much of that error, or reverse it. In our two tests, that gap lay 0.3 and 0.4 eV above the measured edge of absorption.", "Coordinates of k are in the reciprocal axes of the conventional cell.", "The remaining notes are on the crystal's structure and ground state.", "In a crystal of molecules, the gap in r²SCAN+rVV10 was typically 35 to 45% narrower than by G₀W₀ in our tests."], "structure": {"cell": {"a": 9.37, "b": 6.515, "c": 11.125, "beta": 88.86}, "sites": [["C", "2a", 0.0661, 0, 0.2777], ["C", "2a", 0.0884, 0.5155, 0.7555], ["C", "2a", 0.0912, 0.2199, 0.3172], ["C", "2a", 0.0918, 0.8655, 0.3896], ["C", "2a", 0.1286, 0.7213, 0.739], ["C", "2a", 0.1309, 0.0614, 0.0568], ["C", "2a", 0.1688, 0.7118, 0.1443], ["C", "2a", 0.1671, 0.9419, 0.1698], ["C", "2a", 0.1855, 0.3734, 0.7973], ["C", "2a", 0.2273, 0.275, 0.3746], ["C", "2a", 0.241, 0.9015, 0.4383], ["C", "2a", 0.26, 0.1243, 0.4783], ["C", "2a", 0.2648, 0.7892, 0.7649], ["C", "2a", 0.3217, 0.4446, 0.8239], ["C", "2a", 0.3625, 0.6483, 0.809], ["C", "2a", 0.4079, 0.1682, 0.5259], ["H", "2a", 0.0136, 0.9085, 0.4596], ["H", "2a", 0.0285, 0.0117, 0.0219], ["H", "2a", 0.0611, 0.6505, 0.137], ["H", "2a", 0.0721, 0.7046, 0.3676], ["H", "2a", 0.1252, 0.2271, 0.0729], ["H", "2a", 0.1576, 0.2133, 0.809], ["H", "2a", 0.2219, 0.6253, 0.2145], ["H", "2a", 0.1807, 0.152, 0.5505], ["H", "2a", 0.2128, 0.0338, -0.0123], ["H", "2a", 0.2252, 0.6822, 0.0591], ["H", "2a", 0.2237, 0.4331, 0.4073], ["H", "2a", 0.2571, 0.8009, 0.5156], ["H", "2a", 0.275, 0.9862, 0.1954], ["H", "2a", 0.2953, 0.9479, 0.7516], ["H", "2a", 0.3154, 0.2646, 0.3081], ["H", "2a", 0.3235, 0.8606, 0.3711], ["H", "2a", 0.4134, 0.3226, 0.5638], ["H", "2a", 0.4369, 0.0595, 0.5962], ["H", "2a", 0.469, 0.6968, 0.8324], ["H", "2a", 0.4887, 0.1572, 0.4537], ["N", "2a", 0.0175, 0.8408, 0.6921], ["Br", "2a", 0.4595, 0.2573, 0.8841]], "relaxed_in": "r²SCAN+rVV10", "starting_structure": "a measured one from the Crystallography Open Database"}, "values": {"refractive_index_at_long_wavelengths": 1.74, "electronic_permittivity": 3.02, "refractive_index_at_589_nm": 1.78, "refractive_index_at_589_nm_by_polarisation": {"at 20° from c": 1.6, "along b": 1.79, "at 19° from a": 1.92}, "birefringence_at_long_wavelengths": 0.274, "birefringence_at_589_nm": 0.321, "abbe_number": 25, "onset_of_direct_absorption_at_1_per_μm_eV": 4.49, "onset_above_band_gap_eV": 0.01, "onset_of_direct_absorption_at_10_per_μm_eV": 4.54, "direct_absorption_at_589_nm_per_μm": 0, "efficiency_of_an_ideal_solar_cell_0.5_μm_thick_by_direct_absorption_percent": 0.0}, "ground_state": {"method": "r²SCAN+rVV10", "program": "dft", "energy_above_hull_meV_per_atom": 151, "magnetic_order": "none"}, "notes_on_the_results": {"notes": ["Every transition is moved up by 0.78 eV, which makes the least direct gap 4.49 eV, as in HSE06. That is also its band gap, to within 0.02 eV.", "The transition across r²SCAN+rVV10's least direct gap, at the zone-boundary point k = (0, 0, 0.5), is weak: its Kane energy 2|p|²/m is 0.26 eV, as a mean over polarisations. The first transition at that point whose mean Kane energy is 1 eV or more lies 0.09 eV higher. But absorption is strong just above that gap, so the transition across the least direct gap doesn't describe the edge.", "Some polarisation reaches 1 per μm at 4.49 eV, and at 5.47 eV all of them do, a spread of 0.98 eV. The first polarisation lies along b and the last at 12° from c, 90° apart. In between, the strongest absorption falls back to 0.00 per μm, at 4.86 eV.", "Up to 11 eV, the mean ε₂, smoothed by 0.1 eV, has 7 peaks, of which the lowest in energy and the most prominent are 4.5 at 4.6 eV, 1.8 at 5.1 eV, 2.1 at 5.5 eV and 2.4 at 6.0 eV.", "The remaining notes are on the crystal's structure and ground state.", "Its volume ends 9% smaller than in the measured structure from which it began. The calculation leaves out thermal and zero-point expansion."]}, "run_times": {"this_property": ["HSE06 single point with band energies (76 atoms, 12 k-points, bands at 6 k-points): 43 s on 32 vCPUs (Intel Xeon).", "r²SCAN+rVV10 single point with independent-particle optics (76 atoms, 24 k-points, 12-point k-mesh for the optics, 268 bands, k·p interpolation between the k-points): 82 s on 16 vCPUs (Intel Xeon).", "r²SCAN+rVV10 single point with independent-particle optics (76 atoms, 24 k-points, 1 k-point for the optics, 111 empty bands): 85 s on 16 vCPUs (Intel Xeon).", "Together these used 67 vCPU-minutes."]}}